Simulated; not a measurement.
{"formula": "MgSn(SO4)3", "space_group": "R3c", "property": "refractive index and optical absorption", "method": {"name": "r²SCAN by independent particles, moved to HSE06's gap, without excitons, local fields, phonons or spin–orbit coupling", "program": "dft", "known_error": "In our tests on 54 crystals with direct gaps over 1.2 eV, it missed the refractive index measured below the gap by 3% on average, while Abbe numbers were about a quarter too high, and absorption near the edge was often only half the measured."}, "notes": ["The remaining notes are on the crystal's structure and ground state.", "The gap in r²SCAN is typically 20 to 30% too narrow, by our tests."], "values": {"refractive_index_at_long_wavelengths": 1.57, "electronic_permittivity": 2.46, "refractive_index_at_589_nm": 1.58, "birefringence_at_long_wavelengths": 0.003, "birefringence_at_589_nm": 0.005, "abbe_number": 63, "onset_of_direct_absorption_at_1_per_μm_eV": 5.07, "onset_above_band_gap_eV": 0.47, "onset_of_direct_absorption_at_10_per_μm_eV": 7.34, "direct_absorption_at_589_nm_per_μm": 0, "efficiency_of_an_ideal_solar_cell_0.5_μm_thick_by_direct_absorption_percent": 0.0}, "structure": {"cell": {"a": 8.653, "c": 21.857}, "sites": [["Mg", "6a", 0, 0, -0.0047], ["Sn", "6a", 0, 0, 0.208], ["S", "18b", -0.004, 0.2895, 0.1026], ["O", "18b", 0.0249, 0.1915, 0.7677], ["O", "18b", 0.0038, 0.1944, 0.0496], ["O", "18b", 0.1523, 0.4502, 0.8268], ["O", "18b", 0.1534, 0.4625, 0.109]], "relaxed_in": "r²SCAN", "starting_structure": "a calculated one from the Materials Project"}, "ground_state": {"method": "r²SCAN", "program": "dft", "energy_above_hull_meV_per_atom": 0, "magnetic_order": "none"}, "notes_on_the_results": {"notes": ["Every transition is moved up by 1.16 eV, which makes the least direct gap 4.60 eV, as in HSE06. That is also its band gap.", "The transition across r²SCAN's least direct gap, at Γ, is forbidden or nearly so: its Kane energy 2|p|²/m is under 0.01 eV. The first transition at that point whose mean Kane energy is 1 eV or more lies 2.24 eV higher.", "Direct absorption that is under 1 per μm, but can still matter in a thick piece, begins at the least direct gap of 4.60 eV.", "Some polarisation reaches 1 per μm at 4.95 eV, and at 5.46 eV all of them do, a spread of 0.51 eV. By axis, it is first reached at 4.95 eV across c and 5.46 eV along c.", "Up to 12 eV, the mean ε₂, smoothed, has a peak of 0.68 at 8.1 eV.", "The onsets share the error of HSE06's gap. In our tests on crystals other than halides to which it gave 4 to 6 eV, HSE06 missed 14 measured band gaps by 0.4 eV on average, nearly always too narrow, and 28 edges of absorption by as much, either way."]}, "run_times": {"this_property": ["HSE06 single point with band energies (34 atoms, 16 k-points, bands at 2 k-points): 58 s on 16 vCPUs (AMD EPYC).", "r²SCAN single point with independent-particle optics, 2 runs (34 atoms, 50 k-points): 62 s (1 k-point for the optics, 53 empty bands) and 23 min (101 empty bands) on 4 vCPUs (AMD EPYC).", "Together these used 1.9 vCPU-hours."]}}